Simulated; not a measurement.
{"formula": "Co", "space_group": "P6_3/mmc", "property": "sound speeds, the Debye temperature, and rough estimates of the thermal conductivity", "method": {"name": "Christoffel's equation for sound, starting from the crystal as relaxed in r²SCAN", "program": "dft", "in_general": "The elastic constants, from strained cells in the ground state's own method, give the speeds and the Debye temperature. Cahill's model gives the conductivity of a glass, and Slack's formula a rough one for the crystal, with no scattering calculated and the anharmonicity guessed from Poisson's ratio. In our test on 51 measured crystals, with r²SCAN's elastic constants, Slack's was typically off by a factor of 2.6, either way. The ground state's own program gives the stresses. Our own scripts fit the elastic constants to them, and apply the published formulas."}, "structure": {"cell": {"a": 2.471, "c": 4.018}, "sites": [["Co", "2c", "1/3", "2/3", 0.25]], "relaxed_in": "r²SCAN", "starting_structure": "a measured one from the Crystallography Open Database"}, "values": {"longitudinal_sound_speed_of_a_polycrystal_in_km/s": null, "shear_sound_speed_of_a_polycrystal_in_km/s": null, "Debye_mean_of_the_sound_speeds_in_km/s": null, "highest_sound_speed_in_any_direction_in_km/s": null, "lowest_sound_speed_in_any_direction_in_km/s": null, "acoustic_impedance_of_a_polycrystal_in_MRayl": null, "Debye_temperature_from_the_elastic_constants_in_K": null, "least_lattice_thermal_conductivity_at_300_K_by_Cahill's_model_in_W/(m_K)": null, "lattice_thermal_conductivity_at_300_K_by_Slack's_formula_in_W/(m_K)": null}, "notes_on_the_results": {"notes": ["Sound, from the elastic constants by the DFT code's r²SCAN: not settled. A strained cell lies 3.3 meV per atom lower than it would if its stress were linear in the strain, so the stresses give no reliable elastic constants. That can happen where a strain lets an open shell's orbitals or spins settle into another state, or where the crystal is near an instability."]}, "run_times": {"this_calculation": ["r²SCAN relaxation in a fixed cell for the elastic constants, 3 runs (2 atoms, 21,780 k-points, spin-polarised, 1 step): 42 to 90 s each on 4 vCPUs, summing to 3.4 min.", "r²SCAN relaxation in a fixed cell for the elastic constants, 2 runs (2 atoms, 21,780 k-points, spin-polarised): 5.2 min (11 steps) and 9.1 min (10 steps) on 16 vCPUs.", "Together these used 4.0 vCPU-hours."]}}